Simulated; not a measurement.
{"formula": "Pd2Pt8In", "space_group": "C2/m", "property": "Bader charges", "method": {"name": "r²SCAN, with Bader's analysis of the density", "program": "our DFT code", "known_error": "In our tests on over 100 crystals, our DFT code's and VASP's mean charges of an element differed by 0.01 e in the median, and by about 0.3 e at most, in perchlorates, where our DFT code's match a calculation with all the electrons."}, "notes": ["Sites are numbered by element in the order of the structure's list, and are given only where an element's atoms differ by 0.05 e or more.", "A Bader charge is not an oxidation state: in a salt it's usually smaller, and in an alloy it also counts how the atoms share the space.", "Our own script averages the atoms' charges, and gives any maximum of the density on a bond between two like atoms of a non-metal or metalloid to those atoms.", "Electrons between the atoms, as in an electride, count as an atom's unless the density has a maximum there.", "The values leave out spin–orbit coupling."], "values": {"mean_charges_e": {"Pd": 0.13, "Pt": -0.18, "In": 1.16}, "charges_of_unlike_sites_e": {"Pt1": -0.15, "Pt2": -0.15, "Pt3": -0.22, "Pt4": -0.19}, "mean_basin_volumes_Å3": {"Pd": 14.0, "Pt": 16.3, "In": 12.3}}, "structure": {"cell": {"a": 14.327, "b": 3.94, "c": 6.279, "beta": 105.22}, "sites": [["Pd", "4i", 0.2753, 0, 0.3664], ["Pt", "4i", 0.0917, 0, 0.4482], ["Pt", "4i", 0.1827, 0, 0.9119], ["Pt", "4i", 0.3633, 0, 0.8187], ["Pt", "4i", 0.453, 0, 0.2785], ["In", "2a", 0, 0, 0]], "relaxed_in": "r²SCAN", "starting_structure": "a calculated one from the Alexandria database"}, "ground_state": {"method": "r²SCAN", "program": "our DFT code", "energy_above_hull_meV_per_atom": 24, "magnetic_order": "none"}, "run_times": {"this_property": ["Our DFT code, r²SCAN single point with Bader charges (11 atoms, 600 k-points): 19 s on 16 vCPUs (Intel Xeon)."]}}